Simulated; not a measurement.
{"formula": "Bi2Nb3S6", "space_group": "P6_3/mcm", "property": "surface energy and work function", "of": {"face": "(0 0 0 1)", "terminations": ["3 S, with 3 Nb at 1.55 Å beneath it as cut", "2 Bi, with 3 S at 2.80 Å beneath it as cut"]}, "method": {"name": "r²SCAN on a slab", "program": "dft", "known_error": "In our r²SCAN tests, work functions were 0.2 eV too low on average and up to 0.7 (37 faces of 16 crystals), and five elements' mean surface energies within 21% of measurement; compounds' are untested."}, "notes": ["The surface stress is rough: in our test on one face of a metal, it went from 0.8 to 1.9 N/m with the mesh and the thickness.", "The cut breaks 6.9 Bi–S (2.82 Å) bonds per nm², for the two new faces together.", "The slab's two sides differ, so its energy and stress are their means, and any pair of numbers is in the order of the terminations.", "The slab is bare and stoichiometric. A learned potential (PET-OMat) chose its cut and starting positions, from which r²SCAN relaxed it, with its middle held. A reconstruction may have been missed, and no other thickness was tried.", "The values leave out spin–orbit coupling."], "values": {"mean_surface_energy_J_per_m2": 0.4, "work_function_eV": [6.05, 3.07], "mean_tensile_surface_stress_averaged_over_directions_N_per_m": -0.3, "outer_atoms_move_out_from_slab_middle_A": [{"S": -0.01}, {"Bi": -0.21}]}, "structure": {"cell": {"a": 5.777, "c": 17.4}, "sites": [["Bi", "4d", "1/3", "2/3", 0], ["Nb", "6g", 0.3262, 0, 0.25], ["S", "4e", 0, 0, 0.1585], ["S", "8h", "1/3", "2/3", 0.1619]], "relaxed_in": "r²SCAN", "starting_structure": "a calculated one from the Materials Project", "slab": {"atoms": 22, "thickness_A": 17.4, "surface_cell": {"a": 5.78, "b": 5.78, "gamma": 120.0}}}, "ground_state": {"method": "r²SCAN", "program": "dft", "energy_above_hull_meV_per_atom": 0, "magnetic_order": "none"}, "run_times": {"this_property": ["The learned potential PET-OMat, first guess at the structure, which DFT may not use (22 atoms): 8 s on 4 vCPUs (Intel Xeon).", "The learned potential PET-OMat, screening and relaxations of candidate slabs, 4 runs: from 95 s (at most 112 atoms, 1 face) to 6.8 min (at most 112 atoms, 12 faces) on 16 vCPUs (AMD EPYC), summing to 14 min.", "r²SCAN relaxation in a fixed cell (22 atoms, 49 k-points, cell with vacuum, 4 steps): 53 s on 4 vCPUs (Intel Xeon Platinum 8488C).", "r²SCAN relaxation in a fixed cell, 3 runs (66 atoms, cell with vacuum): from 80 s (21 k-points, 6 steps) to 2.0 min (14 k-points, 7 steps) on 16 vCPUs (AMD EPYC), summing to 5.1 min.", "r²SCAN single point, 2 runs (22 atoms): 39 s (100 k-points, cell with vacuum) and 45 s (400 k-points) on 4 vCPUs (Intel Xeon 6975P-C).", "r²SCAN single point, 5 runs: from 57 s (22 atoms, 520 k-points) to 90 s (66 atoms, 40 k-points, cell with vacuum) on 16 vCPUs (AMD EPYC), summing to 6.3 min.", "Together these used 7.0 vCPU-hours.", "These runs were for 4 cuts of its faces together."]}}